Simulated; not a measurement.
{"formula": "C14H14CuN2O6", "space_group": "P-1", "property": "band gap", "method": {"name": "HSE06, without phonons or spin–orbit coupling", "program": "dft", "known_error": "In our tests on nine magnetic oxides of copper, HSE06's gap was always wider than the measured one, by 1.4 eV on average."}, "notes": ["Excitations within a partly filled d shell can absorb light far below this gap.", "Coordinates of k are in the reciprocal axes of the conventional cell.", "The remaining notes are on the crystal's structure and ground state.", "r²SCAN binds monovalent Cu in oxides too weakly against divalent Cu and the metal, by about 0.1 eV for each Cu atom in our test against measurement. So it makes Cu₂O unstable against CuO and Cu, though the real one is stable.", "r²SCAN+rVV10 can choose the wrong magnetic order, or give one to a crystal that really has none."], "caution": "The crystal's structure or ground state is in some doubt; see the notes after the results.", "structure": {"cell": {"a": 8.424, "b": 8.946, "c": 9.839, "alpha": 99.87, "beta": 95.77, "gamma": 93.43}, "sites": [["N", "2i", 0.1159, 0.3003, 0.1649], ["N", "2i", 0.2973, 0.1359, 0.3457], ["H", "2i", 0.0715, 0.8365, 0.7927], ["H", "2i", 0.0833, 0.7501, 0.211], ["H", "2i", 0.1635, 0.0824, 0.497], ["H", "2i", 0.1445, 0.5246, 0.8141], ["H", "2i", 0.2124, 0.8712, 0.0343], ["H", "2i", 0.1847, 0.3436, 0.7297], ["H", "2i", 0.2576, 0.8207, 0.4843], ["H", "2i", 0.2956, 0.4357, 0.1081], ["H", "2i", 0.3123, 0.1306, 0.8103], ["H", "2i", 0.3868, 0.9942, 0.9063], ["H", "2i", 0.4197, 0.4952, 0.8064], ["H", "2i", 0.4377, 0.1738, 0.192], ["H", "2i", 0.4544, 0.7384, 0.3172], ["H", "2i", 0.4685, 0.3075, 0.9458], ["Cu", "2i", 0.2172, 0.3408, 0.36], ["C", "2i", 0.0219, 0.786, 0.8734], ["C", "2i", 0.0268, 0.7374, 0.1051], ["C", "2i", 0.0407, 0.5717, 0.4777], ["C", "2i", 0.0981, 0.8056, 0.0076], ["C", "2i", 0.1188, 0.3491, 0.9337], ["C", "2i", 0.1847, 0.3669, 0.0712], ["C", "2i", 0.2012, 0.4207, 0.8302], ["C", "2i", 0.2491, 0.0407, 0.4271], ["C", "2i", 0.3038, 0.8966, 0.4204], ["C", "2i", 0.4031, 0.093, 0.2564], ["C", "2i", 0.4119, 0.8513, 0.327], ["C", "2i", 0.4211, 0.0934, 0.8614], ["C", "2i", 0.4647, 0.9515, 0.2441], ["C", "2i", 0.4629, 0.4849, 0.5659], ["O", "2i", -0.0029, 0.3005, 0.4699], ["O", "2i", 0.1401, 0.5476, 0.3894], ["O", "2i", 0.337, 0.3975, 0.5493], ["O", "2i", 0.3658, 0.4551, 0.8786], ["O", "2i", 0.4668, 0.4526, 0.3184], ["O", "2i", 0.493, 0.2094, 0.9709]], "relaxed_in": "r²SCAN+rVV10", "starting_structure": "a measured one from the Crystallography Open Database"}, "values": {"band_gap_eV": 3.86, "gap_type": "direct", "valence_top_at": "zone-boundary point k = (0, 0, 0.5)", "conduction_bottom_at": "zone-boundary point k = (0, 0, 0.5)", "least_direct_gap_eV": 3.86, "sizes_of_the_largest_moments_within_atomic_spheres_μB": {"Cu": 0.75}}, "ground_state": {"method": "r²SCAN+rVV10", "program": "dft", "energy_above_hull_meV_per_atom": 227, "band_gap_eV": 1.28, "magnetic_order": "ferromagnetic", "kind_of_order_is_decided_in_this_method": false}, "notes_on_the_results": {"notes": ["Both edges belong to the minority spin.", "The valence bands are as high at Γ, to within 0.01 eV.", "The remaining notes are on the crystal's structure and ground state.", "The magnetic order is undecided, since the lowest states are too close to rank with confidence."]}, "run_times": {"this_property": ["HSE06 single point with band energies (74 atoms, 12 k-points, bands at 6 k-points, spin-polarised): 61 s on 32 vCPUs (AMD EPYC)."]}}